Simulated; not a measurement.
{"formula": "Zn3Sb2", "space_group": "C2/m", "property": "lattice thermal conductivity", "of": {"temperature_K": 300}, "method": {"name": "the phonons' Boltzmann equation with three-phonon, four-phonon and isotope scattering but none by electrons, and wave-like tunnelling between branches, on forces from r²SCAN+rVV10", "program": "Our DFT code, phono3py 4.13 and FourPhonon 1.3, with our own scripts for the force constants", "known_error": "In our tests near 300 K, some in PBEsol, crystals that were too anharmonic for this method or had imaginary modes came out at 0.3 to 4 times the measured value."}, "notes": ["An element's sites are numbered in the order in which the structure lists them.", "The supercells' electrons are smeared by 0.2 eV, which weakens any anomaly that comes from the Fermi surface.", "Wavevectors q are in the reciprocal axes of the conventional cell.", "The values leave out spin–orbit coupling."], "caution": "Some of these results are doubtful; see the notes after them.", "values": {"conductivity_W_per_m_K": null}, "structure": {"cell": {"a": 16.453, "b": 4.404, "c": 7.574, "beta": 115.76}, "sites": [["Zn", "4i", 0.0398, 0, 0.3827], ["Zn", "4i", 0.2109, 0, 0.547], ["Zn", "4i", 0.3622, 0, 0.0239], ["Sb", "4i", 0.1382, 0, 0.8018], ["Sb", "4i", 0.3894, 0, 0.7106]], "relaxed_in": "r²SCAN+rVV10", "starting_structure": "a calculated one from the Open Quantum Materials Database"}, "ground_state": {"method": "r²SCAN+rVV10", "program": "our DFT code", "energy_above_hull_meV_per_atom": 23, "magnetic_order": "none"}, "notes_on_the_results": {"notes": ["The conductivity isn't settled, since at 300 K the calculated widths of its phonons are on average 13.9% of their frequencies, and we trust this perturbation theory only up to 8%. Without four-phonon scattering, whose calculated rates are unsure once they are so high, the mean width would be 6.8%. The fitted force constants give no imaginary phonon.", "The solution itself came to 0.56 W/(m K), as a mean over directions. That and the figures below may be far off, and count as no values. In our tests, crystals that were too anharmonic mostly came out at 0.4 to 0.9 times their measured conductivities, but CuI at 4 times. The force constants were fitted to the forces in 142 randomly displaced supercells, without the long-range forces of Born charges, which need a gap.", "By direction, the solution came to 0.45 W/(m K) along a, 0.78 along b and 0.56 along c, and its principal values are 0.30, 0.60 and 0.78. The lowest lies 20° from the normal to b and c.", "In r²SCAN+rVV10 the crystal has no gap, or one of under 0.1 eV. Heat that electrons carry, which is most of a good metal's, is left out, and so is their scattering of phonons. In our test, InAs, InSb and black phosphorus, whose calculated gaps are under 0.1 eV, came within 13% of their measured conductivities. Cu, TiC and θ-TaN came within 15% of the lattice's part in published calculations that have that scattering, but W was 4 times as high. Al was about 2 to 3.5 times as high as published even without it. TiN, HfN, TaC and NbC, which were checked for their high values, were 4 to 9 times as high as published lattice parts.", "The heat capacity is 1.62 MJ/(m³ K). In displacements as large as classical thermal motion's, the cubic forces are 23% of the harmonic ones. The strongest bonds set that figure, which says little of a loosely held atom. Over all the modes, most of which carry little heat, the phonons' widths are on average 13.9% of their frequencies, and would be 6.8% without four-phonon scattering. Four-phonon collisions make 39% of the scattering of those that carry the heat.", "Half of the heat is carried by phonons below 50 cm⁻¹, and nine tenths below 121, in a spectrum that reaches 235 and whose widest gap runs from 192 to 204. Half is carried by free paths of over 2.1 nm, in modes that hold 3.9% of the heat capacity. Half is carried by phonons that are faster than 1.6 km/s, and half by those that live longer than 1.2 ps. These medians follow whichever modes still carry the heat, so more scattering can raise them. Those figures are of the mean over directions. In the worst one, half of the heat is carried by modes that hold 1.4% of the heat capacity, and the carriers' velocities have a median component that way of 0.75 km/s, and their lifetimes a median of 1.3 ps. In the best, those are 2.3%, 1.5 km/s and 1.2 ps.", "By frequency, in steps of 20 cm⁻¹ from zero, the shares of the heat are 17, 21, 26, 14, 4, 7 and 7%, with 3% above 140. By branch, counted from the lowest at each wavevector, the first 6 carry 9, 18, 7, 4, 5 and 6%, and the other 24 together 51%.", "These are the 8 modes with the largest shares of the heat on this mesh of 810 wavevectors, each with its number of equivalent wavevectors, its frequency, speed and lifetime, and their joint share: branch 2 at q = (0, 1/15, 0), ×2, 12 cm⁻¹, 2.2 km/s, 60 ps, 5.5%; branch 2 at q = (0, 1/15, 1/9), ×4, 15 cm⁻¹, 1.9 km/s, 13 ps, 1.6%; branch 1 at q = (0, 0, 1/9), ×2, 9 cm⁻¹, 2.2 km/s, 16 ps, 1.5%; branch 2 at q = (0, 0, 1/9), ×2, 11 cm⁻¹, 2.0 km/s, 15 ps, 1.2%; branch 1 at q = (0, 1/15, 1/9), ×4, 12 cm⁻¹, 1.8 km/s, 8.8 ps, 0.9%; branch 2 at q = (1/3, 0, 0), ×2, 11 cm⁻¹, 1.3 km/s, 19 ps, 0.8%; branch 1 at q = (0, 1/15, 0), ×2, 8 cm⁻¹, 1.6 km/s, 15 ps, 0.8%; branch 5 at q = (0, 1/15, 1/9), ×4, 28 cm⁻¹, 3.1 km/s, 2.2 ps, 0.7%. The modes nearest Γ also stand for the longer waves that the mesh misses, so their shares, and those of the lowest frequencies, depend on the mesh. The four-phonon rates are sampled at random, so the lifetime and share of a mode that is scattered mostly that way can be far off.", "It would be 91% higher without four-phonon scattering, the same with one isotope of each element, and 1% lower by relaxation times, which treat every collision as resisting the flow. The rise without four-phonon scattering is more than those collisions' share suggests, partly since it rests on modes with little other scattering, which are sampled coarsely. Tunnelling between modes gives 37% of it, or 0.21 W/(m K), which is left out of the shares of the heat above. Our own correction for the longest sound waves, which phono3py's mesh samples poorly, gives 4% of the conductivity. In grains of 100 nm, whose walls scatter every phonon, it is 0.53 W/(m K), or 95% as much. That includes 0.21 W/(m K) of tunnelling, which was calculated again with the walls' scattering added to the modes' widths. Of the heat in those grains, tunnelling aside, half is carried below 52 cm⁻¹ and nine tenths below 122, and the lowest three branches carry 30%. With tunnelling, the conductivity within such a grain is 0.44 W/(m K) along a, 0.72 along b and 0.55 along c. Tunnelling isn't calculated again for the mean values without four-phonon scattering and with one isotope of each element, but is held at 0.21 W/(m K).", "By the fitted force constants, the lowest optical mode at Γ is 6 cm⁻¹, moving the atoms mostly along b, with 62% of its kinetic energy on Sb (48% on Sb1 and 14% on Sb2) and 38% on Zn (27% on Zn3 and 11% on Zn1); and the lowest mode of the waves that double the cell, at the zone-boundary point q = (1, 0, 0), is 15 cm⁻¹, moving the atoms mostly along b, with 62% of its kinetic energy on Sb (53% on Sb1) and 38% on Zn (30% on Zn3). Under 40 cm⁻¹ the fit can be off by tens of cm⁻¹, and can hide a weak instability. A mode can be low because its atoms are heavy, so these shares needn't show which atom is held most loosely.", "At 300 K its phonons are strongly damped. Heat then also shifts their frequencies, which is left out, and can change the value by a third or more.", "In its harmonic spectrum, by frozen waves, a mode at Γ or on the zone's boundary is too soft, beside the calculation's noise, to be sure of its frequency or that it's real.", "The remaining notes are on the crystal's structure and ground state.", "Only estimates put some other structures of this formula higher, so one may still be lower. They rest partly on stored DFT results in ABINIT's r²SCAN and our DFT code's r²SCAN, shifted by a fit to the scale of our DFT code's r²SCAN+rVV10, and partly on a structure that a learned potential relaxed, and DFT didn't.", "The ground state's bands, in r²SCAN+rVV10, touch or overlap only slightly, and that functional can close a real gap."]}, "run_times": {"this_property": ["Drawing of randomly displaced supercells: 1 s on 4 vCPUs (Intel Xeon).", "Our DFT code, r²SCAN+rVV10 single point, 146 runs: from 9 s (30 atoms, 24 k-points) to 62 s (50 atoms, 40 k-points) on 16 vCPUs, summing to 54 min.", "phono3py and FourPhonon, phonon Boltzmann transport with three-phonon scattering and randomly sampled four-phonon processes, after a fit of force constants to given forces (10 atoms, 810 three-phonon q-points): 5.1 min on 16 vCPUs (Intel Xeon).", "Together these used 16 vCPU-hours."]}}